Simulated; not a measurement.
{"film": "amorphous In–Ga–Zn oxide (In:Ga:Zn = 3:1:1)", "defect": "one added O", "series": "Added O atoms in amorphous In–Ga–Zn oxide (In:Ga:Zn = 3:1:1), from site to site", "method": "Plane-wave PAW DFT in our DFT code, at the one k-point (¼, ¼, ¼) and at the film's own fixed lattice. r²SCAN found the structures, with the middle of a smooth cutoff at 330 eV in the searches and then at 540 eV. HSE06, DD-PBE0 and HISS are single points at those structures, at 510 eV. DD-PBE0 has 1/ε∞ = 0.26 of exact exchange, by the film's calculated ε∞, and HISS is a double range-separated hybrid. An even number of electrons was relaxed without spin, and then tested for a lower magnetic state in r²SCAN, but in the hybrids only at a peroxide's saddles with a narrow gap. \"HSE06, relaxed\" is no single point, but has each structure converged again in HSE06. At each charge DFT relaxed starting structures about the site. Where a first round of those gave a form of the wanted sort, with an even number of electrons, a learned potential proposed more. The lowest form of that sort was taken, which needn't be the lowest in the cell. Where hops were searched, it then settled, step by step, into any lower minimum that it reaches with its charge kept, either over less than 0.2 eV or, if that minimum is no hop away, by a way no higher than its lowest hop. The film wasn't annealed about it. At −2 the added O is an oxide ion like the rest, and is taken to be the one that is left over when all O are matched to the perfect film's sites by the least movement. At 0 two O are bonded, as a peroxide. The first starts lay within about 3.5 Å of the chosen O, and were followed wherever they relaxed to. The charge −1, which has one hole within 4.2 Å of the added O, was searched from their forms. A single hole counts as trapped if two atoms have at least 0.45 of its spin in r²SCAN, by Hirshfeld's moments. r²SCAN tends to spread a hole, and to distort the film too little about it. It may find none where a hybrid would, and the hybrids' single points may bind one too weakly. That, or a missed form, would make the correlation energy U too low. So a hole was also relaxed in HSE06 directly, with the metals pushed back from one O near the defect, and the spin set there. It began from r²SCAN's lowest minimum, or from the form with no hole, and r²SCAN's starts may include its result. In \"HSE06, relaxed\", levels and comparisons between sites take the lower of the two forms, unless that hole went over 4.2 Å away. Where it's over 0.1 eV the lower, those comparisons leave out the other methods' values that involve this charge, as a film's means always do. They leave out those values in every method where HSE06's hole didn't stay at the defect, and r²SCAN's lies over 0.2 eV above one that spread or went elsewhere. A formation energy has the Fermi level at the same method's conduction edge, counts O from ½O₂ at rest, and has Kumagai and Oba's correction for a charge's images. A level (q/q′) is the Fermi level at which those charges' lowest forms tie. Unless they say otherwise, levels are counted from the same method's conduction edge in the perfect cell, with its atoms at rest, so a positive one is in the band. The valence edge is that cell's highest filled level, and a level under it means that the holes would rather be in the band. Two charges' forms may lie at different places, and what is calculated from both then includes the energy of that move. The edges are from a 2×2×2 mesh through Γ. Electrons that spread over more than a quarter of the atoms are the band's, and give no value. Atoms' charges and spins, lengths and harmonic wavenumbers are r²SCAN's, the last with all but the defect's own atoms held. A free energy adds the ideal gases, those atoms' modes and an O₂'s spin states, less the chosen O's three modes for each O of the film that those atoms include or replace, and no other change in the film's vibrations or edges. To see whether the glass itself had relaxed, each of r²SCAN's forms was undone and relaxed, which can miss a gain. A form one hop away wasn't, and may include one. It's the end of a hop that was recorded, and others may end lower. In, Ga and Zn count as bonded to O, F or N within 2.65, 2.35 and 2.5 Å, and to Cl within 0.35 more. Two anions are bonded within 2.1 Å, or 2.3 with Cl. A metal's count of O leaves out an added O₂. Its bond to O is broken or made if it passes that length by 0.15 Å on both sides. Coordinates are in Å from the middle of the defect's anions, or from the O that has most of a lone hole, as are a form's distances to the chosen site and to other forms. The film's change leaves out any atom that is added or taken out, with its bonds.", "film's_making": "The film is modelled by 8 cubic, periodic and stoichiometric cells of 168 atoms, with no surface and no hydrogen of their own. A learned potential cooled each from a melt, at 10 K/ps from 1,900 to 700 K, at no pressure. r²SCAN relaxed the cells to zero pressure, though a cube keeps a shear stress of about 1 GPa, and aged them: it put a vacancy (neutral, and +2) or a proton at each O, or a hydride beside each metal atom, relaxed, undid that and relaxed again, and kept any form that was over 0.04 eV lower with no O–O or metal–metal bond. A wider search can still find lower ones. A sputtered or ALD film isn't made so, and its structure may differ.", "known_errors": "At 30 sites of ten such defects in three compositions, r²SCAN's search was repeated with up to twice the starts and other random shakes. Of their 55 forms, 51 kept their energy within 0.05 eV. The other four differed by 0.3 to 0.5 eV (20 to 35% of r²SCAN's mean gap), two each way, so a search can miss a lower form. In cells four times as large, relaxed again in r²SCAN at the lower cutoff and with no new search, 55 formation energies moved by 0.13 eV, and 39 levels by 0.12 (root mean squares; both about 9% of that gap). Those of charged added O, of two holes and of two trapped electrons moved by up to 0.5. At the same structures, 16 r²SCAN levels differed in VASP by 0.04 eV, and 47 formation energies by 0.08 (root mean squares; 3 and 6% of that gap). From each method's conduction edge, 27 two-electron levels of added O, and of N, F or Cl in an O's place, lay on average 0.60 eV higher in r²SCAN than in the RPA with G₀W₀'s edge, and 0.42 higher in HSE06 (20 and 14% of G₀W₀'s gap). DD-PBE0's and HISS's differed from the RPA's by 2 and 4% of it (root mean squares).", "lab_check": "No energy or level of this defect in an amorphous film was compared with a measurement, so those and their trends with composition are unchecked. We found no sound measured energy of a peroxide of In, Ga or Zn. In crystals, the enthalpies of making Li₂O₂, SrO₂ and BaO₂ from their metals' oxides and O₂ were compared with measured ones, at 298 K and with r²SCAN's harmonic modes. HSE06's were too high by 0.29 eV for each added O (a root mean square; 49% of their size), which misses our bar of 0.2 eV, DD-PBE0's by 49%, HISS's by 41% and r²SCAN's by 27%. HSE06's changes between metals were off by 17% of the measured changes, within our bar of 50%. HSE06's gap of amorphous InGaZnO₄ is 21% under measured ones, and DD-PBE0's and HISS's are 8 to 9% over.", "cell": {"atoms": "In42 Ga14 Zn14 O98", "side_Å": 13.0, "film's_density_g/cm³": 6.27}, "site": "cell 3, site 136, an O that was chosen at random, apart from its cell's others", "cell's_gap_eV": {"r²SCAN": 1.14, "HSE06": 2.22, "DD-PBE0": 3.01, "HISS": 3.12, "HSE06, relaxed": 2.33}, "calculated_static_permittivity_in_the_correction": 13.9, "charges": [{"charge": "0", "starting_structures": "51", "it_is": "a peroxide ion", "bonds": ["O–O at 1.470 Å"], "its_anions": [{"atom": "O", "its_metals_(and_how_many_O_each_has)": "Ga at 1.95 Å (5 O), Zn at 2.14 Å (4 O), In at 2.30 Å (6 O)", "Bader_charge_e": -0.74}, {"atom": "O", "its_metals_(and_how_many_O_each_has)": "Zn at 2.09 Å (4 O), In at 2.26 Å (6 O), In at 2.43 Å (6 O)", "Bader_charge_e": -0.7}], "from_the_chosen_site_Å": 2.95, "film's_change": {"furthest_move": "O by 0.48 Å", "bonds_broken": "1 Zn–O"}, "atoms_within_3.5_Å_xyz": "O 0.61 -0.40 -0.04; O -0.61 0.40 0.04; Ga -0.01 -2.08 -0.80; Zn -1.77 -0.54 1.50; Zn 2.05 0.83 -1.05; In -1.38 0.66 -2.07; In 1.85 -0.89 1.84; O -1.76 -2.16 0.19; O 0.81 0.88 -2.55; O -0.26 -1.34 2.50; O -0.78 -1.56 -2.40; In -1.31 2.58 0.86; O 1.86 -1.88 -1.69; O -2.74 1.11 1.17; O 3.22 0.00 0.28; O -1.89 2.63 -1.31; O 1.98 0.97 2.71", "its_own_atoms'_wavenumbers_cm⁻¹": [875, 478, 418, 362, 337, 302], "formation_energy_eV": {"r²SCAN": 0.75, "HSE06": 1.01, "DD-PBE0": 1.01, "HISS": 1.0, "HSE06, relaxed": 1.0}, "to_add_for_a_free_energy_eV": {"against": "0.2 bar of O₂"}}, {"charge": "−1", "starting_structures": "9, of which 6 spread the hole over many atoms", "its_anions": [{"atom": "O", "its_metals_(and_how_many_O_each_has)": "In at 2.11 Å (5 O), In at 2.19 Å (6 O), In at 2.44 Å (6 O)", "Bader_charge_e": -0.92, "spin": 0.59}], "atoms_with_at_least_0.1_of_the_hole's_spin": [{"atom": "O", "its_metals_(and_how_many_O_each_has)": "In at 2.11 Å (5 O), In at 2.19 Å (6 O), In at 2.44 Å (6 O)", "Bader_charge_e": -0.92, "spin": 0.59, "is_the_defect's_own_atom": true}, {"atom": "O", "its_metals_(and_how_many_O_each_has)": "In at 2.10 Å (5 O), In at 2.16 Å (5 O), In at 2.20 Å (6 O)", "Bader_charge_e": -1.12, "spin": 0.31, "from_the_first_Å": 2.26, "is_the_defect's_own_atom": false}], "from_the_chosen_site_Å": 6.32, "film's_change": {"furthest_move": "In by 1.13 Å", "move_over_0.5_Å": "2 In, 2 O and 1 Zn", "bonds_broken": "5 In–O", "bonds_made": "4 In–O"}, "atoms_within_3.5_Å_xyz": "O 0.00 0.00 0.00; In 0.53 2.00 0.39; In -1.44 0.33 -1.61; O 2.15 0.67 -0.12; In 1.91 -1.52 -0.05; O 0.28 -2.61 0.88; O -1.12 0.34 2.58; O -2.69 0.92 -0.02; O -2.06 -1.66 -1.10; O -0.61 2.52 -1.39; O 1.06 -1.97 -2.01; Ga -2.59 0.01 1.53; In -0.22 -1.60 2.80; In -0.55 -3.17 -1.08; O -0.31 0.55 -3.38", "formation_energy_eV": {"r²SCAN": 0.48, "HSE06": 0.62, "DD-PBE0": 0.26, "HISS": 0.04, "HSE06, relaxed": 0.59}, "of_which_the_images'_correction_in_r²SCAN_eV": 0.11, "the_hole_as_it_relaxed_in_HSE06_directly,_with_that_method's_lengths_and_spins": {"its_anions": [{"atom": "O", "its_metals_(and_how_many_O_each_has)": "In at 2.11 Å (5 O), In at 2.19 Å (6 O), In at 2.48 Å (6 O)", "spin": 0.67}], "atoms_with_at_least_0.1_of_the_hole's_spin": [{"atom": "O", "its_metals_(and_how_many_O_each_has)": "In at 2.11 Å (5 O), In at 2.19 Å (6 O), In at 2.48 Å (6 O)", "spin": 0.67, "is_the_defect's_own_atom": true}, {"atom": "O", "its_metals_(and_how_many_O_each_has)": "In at 2.09 Å (5 O), In at 2.15 Å (5 O), In at 2.20 Å (6 O)", "spin": 0.27, "from_the_first_Å": 2.24, "is_the_defect's_own_atom": false}], "from_the_chosen_site_Å": 6.34, "from_the_other_charges'_forms_Å": {"0": 7.3, "−2": 0.6}, "film's_change": {"furthest_move": "In by 1.15 Å", "move_over_0.5_Å": "2 In, 3 O and 1 Zn", "bonds_broken": "6 In–O", "bonds_made": "3 In–O"}, "formation_energy_eV": {"HSE06, relaxed": 0.59}}}, {"charge": "−2", "starting_structures": "39", "it_is": "an oxide ion", "its_anions": [{"atom": "O", "its_metals_(and_how_many_O_each_has)": "Ga at 2.02 Å (5 O), In at 2.08 Å (5 O), In at 2.17 Å (6 O)", "Bader_charge_e": -1.28}], "from_the_chosen_site_Å": 6.35, "film's_change": {"furthest_move": "O by 1.13 Å", "move_over_0.5_Å": "4 O, 2 In and 1 Zn", "bonds_broken": "5 In–O", "bonds_made": "4 In–O and 1 Ga–O"}, "atoms_within_3.5_Å_xyz": "O 0.00 0.00 0.00; Ga -1.76 0.00 0.97; In 1.03 1.81 0.07; In -0.97 0.28 -1.92; O -2.33 1.01 -0.44; O -0.75 0.30 2.52; O 2.66 0.50 -0.41; O -1.56 -1.74 -1.53; O 0.85 -2.71 0.48; In 0.27 -1.64 2.40; O -0.08 2.43 -1.77; In 2.50 -1.65 -0.40; O -1.94 -1.84 1.65; O 0.62 2.83 1.93", "its_own_atoms'_wavenumbers_cm⁻¹": [524, 417, 389], "formation_energy_eV": {"r²SCAN": -0.44, "HSE06": -0.57, "DD-PBE0": -1.27, "HISS": -1.56, "HSE06, relaxed": -0.66}, "of_which_the_images'_correction_in_r²SCAN_eV": 0.38, "to_add_for_a_free_energy_eV": {"against": "0.2 bar of O₂"}}], "between_the_charges'_forms_in_r²SCAN_Å": {"0 and −1": 7.3, "0 and −2": 6.7, "−1 and −2": 0.6}, "levels_from_the_conduction_edge_eV": {"(0/−2)": {"r²SCAN": -0.6, "HSE06": -0.79, "DD-PBE0": -1.14, "HISS": -1.28, "HSE06, relaxed": -0.83}, "(0/−1)": {"r²SCAN": -0.28, "HSE06": -0.4, "DD-PBE0": -0.75, "HISS": -0.96, "HSE06, relaxed": -0.41}, "(−1/−2)": {"r²SCAN": -0.92, "HSE06": -1.19, "DD-PBE0": -1.53, "HISS": -1.6, "HSE06, relaxed": -1.25}}, "those_levels_over_the_valence_edge_eV": {"(0/−2)": {"r²SCAN": 0.54, "HSE06": 1.43, "DD-PBE0": 1.87, "HISS": 1.84, "HSE06, relaxed": 1.5}, "(0/−1)": {"r²SCAN": 0.86, "HSE06": 1.82, "DD-PBE0": 2.26, "HISS": 2.16, "HSE06, relaxed": 1.92}, "(−1/−2)": {"r²SCAN": 0.22, "HSE06": 1.03, "DD-PBE0": 1.47, "HISS": 1.52, "HSE06, relaxed": 1.08}}, "correlation_energy_U,_the_second_electron's_level_less_the_first's_eV": {"r²SCAN": -0.64, "HSE06": -0.79, "DD-PBE0": -0.78, "HISS": -0.64, "HSE06, relaxed": -0.84}, "stablest_of_these_charges_at_the_conduction_edge,_before_any_hop": {"r²SCAN": "−2", "HSE06": "−2", "DD-PBE0": "−2", "HISS": "−2", "HSE06, relaxed": "−2"}, "those_methods_agree_on_it": true, "notes": ["At charge −1, the film doesn't go back once the defect is undone, but in r²SCAN stays 0.19 eV over where it began.", "At charge −2, the film doesn't go back once the defect is undone, but in r²SCAN stays 0.19 eV over where it began."], "note_on_the_runs": "A run of rough relaxations has up to four, with the time of all and the steps of the longest.", "run_times": ["rough r²SCAN relaxations of a search, in our DFT code, 38 runs (168 to 169 atoms): 90 to 1,941 s each on 4 vCPUs (AMD EPYC, Intel Xeon).", "relaxations with a learned potential, and not DFT, 2 runs (169 atoms): 8 s each on one shared H100.", "r²SCAN relaxation and single point, in our DFT code, 8 runs (168 to 169 atoms): 175 to 1,099 s each on 8 vCPUs (AMD EPYC, Intel Xeon).", "single points in HSE06, DD-PBE0, HISS, with the search for lower states, in our DFT code, 4 runs (169 atoms): 52 to 147 s each on one H100.", "HSE06 relaxation and single point, in our DFT code, 5 runs (169 atoms): 21 to 73 s each on one H100.", "r²SCAN force constants by finite differences, in our DFT code, 3 runs (168 to 169 atoms): 228 to 1,140 s each on 8 vCPUs (AMD EPYC, Intel Xeon).", "the molecule O₂ in each method, in our DFT code (2 atoms): 46 s on one H200.", "rough r²SCAN relaxations of a search, in our DFT code (168 atoms): 112 s on 8 vCPUs (Intel Xeon).", "single points in HSE06, DD-PBE0, HISS, with the search for lower states, in our DFT code (168 atoms): 48 s on one H200.", "HSE06 relaxation and single point, in our DFT code (168 atoms): 31 s on one H200.", "single points in r²SCAN, HSE06, DD-PBE0, HISS, with the search for lower states, in our DFT code (168 atoms): 135 s on one H200.", "single points in HSE06, with the search for lower states, in our DFT code (168 atoms): 39 s on one H200."]}